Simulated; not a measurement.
{"formula": "TaI2Cl3", "space_group": "P-1", "property": "point defect", "of": {"defect": "interstitial Cl"}, "method": {"name": "DD-RSH-CAM supercell at one k-point, with the atoms held where r²SCAN+rVV10 left them after a search in PBEsol, and corrected for its size", "program": "VASP 6.6.1, with our DFT code for the band gap and the permittivities, and pydefect 0.10.1 for the correction"}, "notes": ["Charges from +1 to −1 were calculated, in a supercell of 48 atoms whose images lie 12.0 Å apart. There, at one mean-value k-point, away from Γ, VASP relaxed nine defect structures with PBEsol, and then, with r²SCAN+rVV10, the best at each charge that the defect held. A relaxation stops, often at its first step in the second functional, once it is predicted to gain under 4 meV more in the first or 8 meV in the second, and that gain is counted. One that runs out of steps may have up to 50 meV left. The size correction (after Kumagai and Oba) uses a static permittivity of 4.9 to 8.1 by axis.", "Each charge's spin was chosen at a k-point that splits degenerate levels, and in PBEsol unless another came close there, so a higher one may be the true one. Only its likeliest places were calculated, so a lower one may have been missed. Only the nearest neighbours are listed, so longer bonds may be left out.", "The remaining notes are on the crystal's structure and ground state.", "With spin–orbit coupling a gap in r²SCAN+rVV10 is usually too narrow, so it needn't be nearer the real one than the gap without."], "caution": "Some of these results are doubtful; see the notes after them.", "values": {"host_band_gap_eV": 3.34, "stable_charges": [1, 0, -1], "transition_levels": [{"charges": "+1/0", "above_valence_band_eV": 2.1, "below_conduction_band_eV": 1.24}, {"charges": "0/-1", "above_valence_band_eV": 2.17, "below_conduction_band_eV": 1.16}]}, "structure": {"cell": {"a": 6.223, "b": 6.971, "c": 10.429, "alpha": 109.41, "beta": 91.84, "gamma": 112.48}, "sites": [["Ta", "2i", 0.1092, 0.2384, 0.2195], ["I", "2i", 0.2911, 0.1741, 0.9622], ["I", "2i", 0.4962, 0.6072, 0.3456], ["Cl", "2i", 0.0983, 0.783, 0.6057], ["Cl", "2i", 0.0779, 0.5803, 0.8567], ["Cl", "2i", 0.2706, 0.0045, 0.2522]], "relaxed_in": "r²SCAN+rVV10", "starting_structure": "a calculated one from the Open Quantum Materials Database"}, "ground_state": {"method": "r²SCAN+rVV10", "program": "our DFT code", "energy_above_hull_meV_per_atom": 15, "magnetic_order": "none"}, "notes_on_the_results": {"notes": ["VASP then ran DD-RSH-CAM on three of the defect's structures and on the perfect cell, with the atoms held. Those are the states that were stable in r²SCAN or might become so, and the hybrid hasn't tested any other charge. The valence-band top is the perfect cell's highest level, moved by r²SCAN's step from its k-point to the true top, and the gap of 3.3 eV is DD-RSH-CAM's by our DFT code. These values leave out spin–orbit coupling, which narrows the ground state's gap by 0.23 eV. DD-RSH-CAM's share of exact exchange falls from 100% at short range to 23% at long range, which is the inverse of the crystal's electronic permittivity, and is half way between at 0.4 Å. Where a band edge is made of d levels whose shell isn't full, DD-RSH-CAM's gap can be far too wide: by 1 to 3 eV in the monoxides from MnO to NiO (Liu et al., 2020, J. Phys.: Condens. Matter 32, 015502). In our tests it is 0.7 eV too wide in TiO₂, whose shell is empty, and in LiCoO₂, whose cobalt has no moment, it is 6.5 eV where HSE06 gives 4.2.", "As the Fermi level rises through the gap, the defect's charge goes from +1 to 0, then −1. (+1/0) lies 2.10 eV above the valence-band top and 1.24 eV below the conduction-band bottom. (0/−1) lies 2.17 eV above the valence-band top and 1.16 eV below the conduction-band bottom.", "Counting from the valence-band top, the study from r²SCAN+rVV10's energies, in HSE06's gap of 2.4 eV, has (+1/0) at 1.43 eV; (0/−1) at 1.62 eV. That puts (+1/0) 1.01 eV and (0/−1) 0.82 eV below HSE06's conduction-band bottom.", "At a charge of −1, it has 2 I at 3.03 to 3.06 Å and 4 Cl at 3.08 to 3.12 Å. At a charge of 0, with one unpaired electron and 53% of the atoms' spin on one Cl, it has 2 I at 2.83 to 2.85 Å and 4 Cl at 3.13 Å. At a charge of +1, it has 1 I at 2.32 Å, and one I atom has moved 0.7 Å away from it.", "At a charge of +1, DD-RSH-CAM leaves a force of 1.0 eV/Å, net of any in the perfect cell, on an atom, so that state might gain up to some tenths of an eV by relaxing.", "The charge 0 is stable by only 0.03 eV, which is within this method's error, so it may not be stable at all.", "The remaining notes are on the crystal's structure and ground state.", "The crystal's relaxation moved far from the starting structure.", "In our tests on crystals of molecules, so narrow a gap in r²SCAN+rVV10 was typically 25 to 40% narrower than HSE06's."], "on_the_method": {"known_error": "This sort of defect wasn't checked systematically, but donors' levels deeper than 0.1 eV were 0.4 eV from measured ones on average, and anion vacancies' 0.2 eV."}}, "run_times": {"this_property": ["Our DFT code, r²SCAN DFPT permittivity and Born charges with their ground state (12 atoms, 48 k-points, further k-points of its own for the field's response): 29 s on 16 vCPUs (Intel Xeon).", "Our DFT code, RPA@r²SCAN dielectric matrix at one q-point with its ground state (12 atoms, 4 k-points, 1,617 empty bands, 150 eV screening cutoff): 97 s on 16 vCPUs (Intel Xeon).", "Our DFT code, DD-RSH-CAM single point (12 atoms, 24 k-points): 2.6 min on 16 vCPUs (Intel Xeon).", "Our DFT code, DD-RSH-CAM's screened stand-in single point with band energies (12 atoms, 24 k-points, bands at 3 k-points): 2.1 min on 16 vCPUs (Intel Xeon).", "Our DFT code, r²SCAN single point (12 atoms, 24 k-points): 11 s on 4 vCPUs (Intel Xeon).", "Our DFT code, r²SCAN single point (12 atoms, 120 k-points): 15 s on 16 vCPUs (Intel Xeon).", "Our DFT code, r²SCAN single point with band energies, 2 runs (12 atoms, 24 k-points): 10 s (bands at 38 k-points) and 11 s (bands at 77 k-points) on 16 vCPUs (Intel Xeon).", "Our DFT code, r²SCAN single point with band energies, 2 runs (12 atoms): 17 s (24 k-points, bands at 15 k-points) and 36 s (60 k-points, bands at 4 k-points) on 4 vCPUs (Intel Xeon).", "Our DFT code, HSE06 single point with band energies (12 atoms, 24 k-points, bands at 3 k-points): 4.4 min on 16 vCPUs (Intel Xeon).", "Our DFT code, r²SCAN DFPT Γ-point phonons, permittivity and Born charges with their ground state (12 atoms, 48 k-points, further k-points of its own for the field's response): 78 s on 16 vCPUs (Intel Xeon).", "pydefect, finite-size charge corrections, 11 runs: 2 s each on 4 vCPUs, summing to 22 s.", "Its runs, timed or not, include those on the perfect crystal, and the semilocal search for the defect's structures."]}}